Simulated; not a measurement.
{"formula": "CaNi5Si2", "space_group": "Immm", "property": "Bader charges", "method": {"name": "r²SCAN, with Bader's analysis of the density", "program": "our DFT code", "known_error": "In our tests on over 100 crystals, our DFT code's and VASP's mean charges of an element differed by 0.01 e in the median, and by about 0.3 e at most, in perchlorates, where our DFT code's match a calculation with all the electrons."}, "notes": ["A Bader charge is not an oxidation state: in a salt it's usually smaller, and in an alloy it also counts how the atoms share the space.", "Our own script averages the atoms' charges, and gives any maximum of the density on a bond between two like atoms of a non-metal or metalloid to those atoms.", "Electrons between the atoms, as in an electride, count as an atom's unless the density has a maximum there."], "values": {"mean_charges_e": {"Ca": 1.36, "Ni": -0.39, "Si": 0.28}, "mean_basin_volumes_Å3": {"Ca": 12.4, "Ni": 13.6, "Si": 12.7}}, "structure": {"cell": {"a": 3.55, "b": 6.529, "c": 9.133}, "sites": [["Ca", "2a", 0, 0, 0], ["Ni", "2d", 0.5, 0, 0.5], ["Ni", "8l", 0, 0.1876, 0.3489], ["Si", "4j", 0.5, 0, 0.257]], "relaxed_in": "r²SCAN", "starting_structure": "a calculated one from the Alexandria database"}, "ground_state": {"method": "r²SCAN", "program": "our DFT code", "energy_above_hull_meV_per_atom": 34, "magnetic_order": "none"}, "run_times": {"this_property": ["Our DFT code, r²SCAN single point with Bader charges (8 atoms, 864 k-points): 38 s on 4 vCPUs (AMD EPYC)."]}}